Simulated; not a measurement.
{"formula": "Au2SnTe3", "space_group": "P-3m1", "property": "optical response and colour of a metal", "method": {"name": "r²SCAN+rVV10", "program": "dft", "known_error": "In our tests on 21 metals, its reflectance near 633 nm missed the measured one by 4 percentage points in the median, but by 19 to 28 in copper, TiN and AuAl₂, and in an earlier test by 38 in VN."}, "notes": ["The spectrum is that of independent particles, without local fields or spin–orbit coupling. The free electrons' damping isn't calculated, but taken as 0.1 eV. The transitions between bands are smeared by 0.1 eV, and their lifetimes, which would smooth peaks and dips, are left out.", "A reflectance is a flat surface's at normal incidence, and the colour is that of its mirror reflection in daylight. They and ε are means over polarisations. The film is free-standing and has that mean ε, and the sunlight is AM1.5G. The sphere is far smaller than the wavelength, and a value for a range is a mean over photon energy.", "r²SCAN+rVV10 puts the filled d bands of Au too high, so any transitions from them begin too low, in a true metal by some tenths of an eV.", "The lowest plasmon is taken as the first energy at which ε₁ rises through zero with an ε₂ under 2, or under 5 if that zero is sharp. The strongest peak of energy loss can lie far higher. Over 8 eV ε₁ often grazes zero, so the plasmon can be many eV wide, and another zero could have counted. Its energy hasn't been tested against measurement."], "values": {"unscreened_plasma_energy_of_free_electrons_eV": 4.7, "least_unscreened_plasma_energy_over_polarisations_eV": 4.56, "polarisation_of_plasmon_and_onset": "none, as they are those of the mean ε", "lowest_plasmon_eV": 15.82, "interband_onset_eV": null, "reflectance_percent": {"450 nm": 70, "550 nm": 72, "633 nm": 76, "650 nm": 76}, "permittivity_at_633_nm": {"ε1": -21, "ε2": 22}, "interband_ε2": {"0.5 eV": 118, "0.75 eV": 95, "1 eV": 59, "1.25 eV": 51, "1.5 eV": 43, "2 eV": 21, "3 eV": 11, "5 eV": 3.4}, "plasmonic_quality_−ε1/ε2_at_633_nm": 0.94, "colour_CIELAB": {"L*": 88, "a*": 2, "b*": 2, "C*": 3}, "sunlight_absorbed_by_an_opaque_piece_percent": 25, "daylight_through_a_10_nm_film_percent": 19, "width_of_hyperbolic_range_eV": 0.0, "absorption_of_a_small_sphere_in_water_um2_per_um3": {"400 to 700 nm": 12, "700 to 1350 nm": 2.5}, "mean_interband_ε2_from_800_to_2500_nm": 69}, "structure": {"cell": {"a": 8.308, "c": 5.175}, "sites": [["Au", "1a", 0, 0, 0], ["Au", "3e", 0.5, 0, 0], ["Sn", "2d", "1/3", "2/3", 0.32], ["Te", "6i", 0.1727, 0.8273, 0.712]], "relaxed_in": "r²SCAN+rVV10", "starting_structure": "a calculated one from the Alexandria database"}, "ground_state": {"method": "r²SCAN+rVV10", "program": "dft", "energy_above_hull_meV_per_atom": 53, "magnetic_order": "none"}, "notes_on_the_results": {"notes": ["The free electrons' plasma energy is 4.70 eV (4.6 across c and 5.0 along c). With the transitions between bands, the lowest plasmon lies at 15.82 eV, where the mean ε₁ rises through zero and ε₂, with the free electrons' part, is 0.73.", "The mean ε₂ of the transitions between bands is already over 1 at 0.3 eV, the lowest energy that is looked at, so no onset is given. A clear window, in which it stays under 1 just above the plasmon, is looked for only where the plasmon lies under 5 eV.", "At 633 nm, depending on the polarisation, it reflects 74% across c and 78% along c, a contrast of 3 points by the unrounded values.", "The absorption of a small sphere of it in water has no strong, clear peak between 0.5 and 5 eV, but rises to 150 μm² per μm³ by 5 eV. The sphere's plasmon needs ε₁ near −3.5 and a small ε₂."]}, "run_times": {"this_property": ["r²SCAN+rVV10 single point with independent-particle optics (12 atoms, 243 k-points, 188 bands, k·p interpolation between the k-points): 60 s on 16 vCPUs (Intel Xeon)."]}}